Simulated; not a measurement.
{"material": "amorphous Al₃O₃N", "defect": "interstitial Cl", "method": "These results are calculated by density functional theory, in the hybrid HSE06 unless a key names another functional. The film is modelled by 6 periodic cells, with no surface, which were chosen from 12 for a low energy and a wide gap. First the learned potential PET-MAD-S 1.6 quenched them from the melt at about 60 K/ps, with springs to keep hot anions from pairing. r²SCAN then aged each by keeping whichever of over 100 local disturbances lowered it, and r²SCAN+rVV10 relaxed it to zero stress. Plain r²SCAN then relaxed its atoms once more. Each site is a random hollow of a cell. The film only relaxes about the defect, and isn't melted or annealed with it, so an impurity that was there during growth may be bonded otherwise. The search can move the defect by a bond or more, and to another place at each charge. Our plane-wave PAW DFT code relaxed each charge at fixed volume and spin, first in r²SCAN (500 eV) from distorted starts and from the neighbouring charges' structures, and then in HSE06 (450 eV) from the best of those, at the k-point (¼, ¼, ¼), with Γ too for the band edges. Spin–orbit coupling and zero-point motion are left out. Charged cells have Kumagai and Oba's correction, and vertical levels that of Gake et al., both in our own code, with the film's dielectric constants from perturbation theory in r²SCAN, at Γ in one to three of its cells.", "known_error": "In our tests, mostly on vacancies, H and main-group guests in oxides and nitrides, a site's thermodynamic level in HSE06 moved by 0.05 eV in VASP at the same structures (root mean square), by 0.2 in a cell four times as large, and by 0.2 with 60% more starts, which moved a mean of six sites by 0.1. Most hardly moved, and a few by 1 eV or more. Those starts moved HSE06's vertical levels by 0.4 eV, and formation energies in both HSE06 and r²SCAN by 0.2, apart from two sites in Si₃N₄. Where we compared them, HSE06's gaps of such cells lay from about 1.5 eV under measured ones (SiO₂ and AlN) to about 1 over (Nb₂O₅), so whether a level near an edge is in a real film's gap isn't settled.", "check_against_measurements": "We found no measured level of an identified defect in an amorphous nitride. In HSE06, eleven vertical levels in amorphous oxides were 0.9 eV from measured absorption, photoemission and detrapping energies (root mean square), which misses our bar of 0.6, though an absorption also has the attraction that these leave out. The error in a change was 1.2 eV, against 2.1 for predicting none. HSE06's thermodynamic levels in two silicate glasses failed against redox potentials in melts: under 80% of pairs were in order, and changes were worse than predicting none. A melt compensates each charge and these cells don't, and the errors follow the defect's charge, by about 1 eV for each unit.", "definitions": "A level is the Fermi level at which two relaxed charges are equal in energy, whatever barrier lies between them. A vertical level keeps the atoms of its first charge, and has no attraction between electron and hole. Each method's edges are its own highest filled and lowest empty levels of the same cell with nothing added. They can be tail states, and they and the film's own traps can lie on the miscoordinated atoms that a fast quench leaves. U is the level at which a charge gains an electron less that at which it loses one. It is given only at sites where every carrier is on or beside the defect, so its mean needn't be the difference of the mean levels. A carrier counts as spread if under about half of it lies in a sphere of 15 atoms' volume. So small a cell can't hold a shallow, hydrogen-like state. A state with no unpaired electron is spin-restricted. Each method has its own state of each charge, which is the lowest that it found, except that one with a spread carrier has to be 0.7 eV lower to count, and one with a carrier trapped elsewhere 0.5 eV. Charges that weren't tried can be lower, as the film itself can trap further carriers. A bond is any contact within 0.45 Å of the covalent radii's sum that no third atom bridges at over 80°. Formation energies have the Fermi level at the method's own valence edge, and exchange atoms with Cl₂ molecules. They leave out what the glass itself gained, where undoing the defect shows a gain. An atom's spin or share is that in its Voronoi cell.", "charges_tried": ["+1", "0", "−1"], "site": "4 of 6", "place_angstrom": [1.37, 4.51, 7.34], "the_host_cells_atoms_by_number_of_bonds_in_r2scan": {"Al": {"4": 29, "5": 16, "6": 3}, "N": {"4": 16}, "O": {"2": 1, "3": 42, "4": 5}}, "structure_before_relaxing_made_from_the_r2scan_host": {"lattice_angstrom": [[10.867, 0.032, 0.323], [0.03, 10.801, -0.168], [0.323, -0.176, 10.201]], "positions_angstrom": {"Al1": [8.42, 8.91, 3.01], "Al2": [0.63, 2.0, 0.18], "Al3": [10.52, 3.15, 3.04], "Al4": [3.74, 2.81, 6.39], "Al5": [0.48, 2.15, 5.44], "Al6": [8.41, 2.18, 0.56], "Al7": [3.02, 9.29, 7.43], "Al8": [0.79, 8.42, 1.9], "Al9": [9.64, 0.37, 3.91], "Al10": [4.62, 0.62, 4.37], "Al11": [5.89, 6.24, 8.7], "Al12": [7.12, 0.66, 9.19], "Al13": [9.98, 8.2, 4.77], "Al14": [3.56, 6.54, 3.0], "Al15": [8.2, 8.59, 8.22], "Al16": [5.69, 3.24, 8.76], "Al17": [5.46, 9.63, 2.67], "Al18": [10.38, 7.27, 10.14], "Al19": [1.35, 10.23, -0.14], "Al20": [2.68, 3.59, 2.05], "Al21": [4.5, 5.79, 6.05], "Al22": [10.77, 0.24, 8.13], "Al23": [1.92, 7.55, 5.52], "Al24": [1.2, 6.35, 7.61], "Al25": [5.73, 9.75, 7.4], "Al26": [9.29, 10.25, 0.43], "Al27": [5.04, 4.09, 3.75], "Al28": [6.62, 2.37, 5.86], "Al29": [2.7, 4.02, 9.02], "Al30": [7.94, 3.29, 3.18], "Al31": [1.66, 10.26, 5.07], "Al32": [8.18, 10.51, 6.19], "Al33": [10.55, 4.17, 10.3], "Al34": [7.48, 7.21, 5.86], "Al35": [1.64, 0.78, 2.92], "Al36": [6.42, 7.04, 2.78], "Al37": [2.02, 4.36, 4.89], "Al38": [6.06, 8.9, 0.35], "Al39": [4.64, 8.32, 5.11], "Al40": [8.88, 5.59, 8.17], "Al41": [1.63, 6.01, 0.58], "Al42": [3.98, 1.18, 9.07], "Al43": [7.18, 4.75, 0.64], "Al44": [5.55, 2.03, 1.54], "Al45": [8.78, 2.62, 7.37], "Al46": [3.51, 8.38, 0.39], "Al47": [9.34, 6.14, 2.41], "Al48": [10.34, 5.14, 5.7], "N49": [0.23, 3.69, 4.44], "N50": [5.63, 1.62, 9.89], "N51": [10.05, 7.76, 2.96], "N52": [3.91, 2.9, 8.22], "N53": [7.1, 3.12, 1.54], "N54": [10.97, 0.22, 9.98], "N55": [10.61, 5.93, 0.98], "N56": [6.92, 8.76, 1.93], "N57": [2.43, 7.35, 1.59], "N58": [1.17, 5.76, 5.88], "N59": [7.54, 6.77, 7.94], "N60": [4.01, 4.24, 5.27], "N61": [8.91, 9.77, 4.66], "N62": [9.94, 2.92, 1.15], "N63": [0.44, 0.64, 4.34], "N64": [1.34, 2.36, 2.03], "O65": [7.81, 0.49, 0.48], "O66": [2.09, 2.67, 5.9], "O67": [2.11, 5.72, 8.95], "O68": [8.9, 4.61, 9.66], "O69": [4.2, 10.71, 7.72], "O70": [7.63, 6.11, 1.67], "O71": [6.78, 3.27, 7.34], "O72": [4.57, 9.62, 1.08], "O73": [3.02, 9.17, 5.45], "O74": [9.3, 10.03, 7.61], "O75": [10.4, 6.51, 8.54], "O76": [9.11, 2.01, 3.49], "O77": [2.49, 4.97, 3.18], "O78": [5.52, 0.72, 2.81], "O79": [7.65, 7.43, 4.01], "O80": [5.82, 6.76, 5.47], "O81": [5.45, 9.88, 4.54], "O82": [2.95, 9.04, 9.32], "O83": [6.18, 4.7, 9.68], "O84": [9.08, 8.48, 9.84], "O85": [1.08, 3.29, 9.18], "O86": [6.74, 9.51, 9.01], "O87": [9.31, 4.34, 6.97], "O88": [0.32, 8.61, 0.16], "O89": [7.3, 8.9, 6.58], "O90": [1.45, 10.5, 6.86], "O91": [1.86, 7.89, 7.26], "O92": [5.19, 5.62, 2.85], "O93": [9.16, 4.6, 3.26], "O94": [9.42, 10.27, 2.18], "O95": [5.35, 7.35, 9.99], "O96": [3.42, 6.83, 4.88], "O97": [2.98, 11.21, 3.88], "O98": [8.21, 1.59, 5.94], "O99": [1.47, 10.12, 1.73], "O100": [6.74, 0.4, 7.42], "O101": [2.67, 4.52, 0.56], "O102": [4.75, 7.98, 3.2], "O103": [4.67, 8.42, 7.0], "O104": [4.6, 5.6, 7.75], "O105": [4.98, 1.72, 5.66], "O106": [6.62, 3.4, 4.35], "O107": [4.33, 3.03, 2.46], "O108": [2.53, 0.9, 10.01], "O109": [0.8, 8.6, 4.63], "O110": [8.37, 2.02, 8.99], "O111": [9.38, 6.77, 5.74], "O112": [10.42, 1.8, 7.26], "Cl113": [1.37, 4.51, 7.34]}}, "gap_in_hse06_ev": 4.61, "gap_in_r2scan_ev": 3.72, "levels": [{"charges": "+1/0", "above_valence_edge_in_hse06_ev": 1.74, "below_conduction_edge_in_hse06_ev": 2.87, "above_valence_edge_in_r2scan_ev": 0.97, "notes_on_hse06": ["Here the spin changes on the atoms beside the Cl, and hardly on the Cl itself."]}, {"charges": "0/−1", "above_valence_edge_in_hse06_ev": 1.45, "below_conduction_edge_in_hse06_ev": 3.16, "above_valence_edge_in_r2scan_ev": 0.86, "notes_on_hse06": ["Here the spin changes on the atoms beside the Cl, and hardly on the Cl itself."]}, {"charges": "+1/−1", "above_valence_edge_in_hse06_ev": 1.59, "below_conduction_edge_in_hse06_ev": 3.01, "above_valence_edge_in_r2scan_ev": 0.91}], "vertical_levels": [{"from_charge": "+1", "to_charge": "0", "above_valence_edge_in_hse06_ev": 4.91, "below_conduction_edge_in_hse06_ev": -0.3, "notes_on_hse06": ["Here it lies within the conduction band."]}, {"from_charge": "0", "to_charge": "−1", "above_valence_edge_in_hse06_ev": 3.62, "below_conduction_edge_in_hse06_ev": 0.98}], "u_by_charge_in_hse06_ev": {"0": -0.29}, "gained_by_the_glass_itself_in_r2scan_ev": 0.02, "states_in_hse06": [{"charge": "+1", "unpaired_electrons": 0, "carriers": "on or beside the defect", "lowest_of_the_charges_tried_at_fermi_levels": "below 1.59 eV", "formation_energy_in_hse06_ev": -0.21, "formation_energy_in_r2scan_ev": 0.22, "correction_included_in_hse06_ev": 0.32, "bonds_of_the_added_Cl": "N at 1.76, Al at 2.67 Å", "new_bonds_between_anions": ["N58–Cl113 at 1.76 Å"], "other_minima": [{"uncorrected_energy_over_this_in_hse06_ev": 1.09, "unpaired_electrons": 2, "carriers": "some trapped elsewhere in the film"}], "unpaired_electrons_tried_in_either_method": [0, 2], "starts": {"HSE06": 2, "r²SCAN": 24}, "largest_force_ev_per_angstrom": 0.018, "relaxed_positions_of_atoms_that_moved_over_0.15_angstrom": {"Al1": [8.29, 9.01, 2.98], "Al3": [10.72, 2.92, 2.99], "Al8": [0.87, 8.35, 2.23], "Al10": [4.71, 0.78, 4.21], "Al13": [9.84, 8.11, 4.62], "Al18": [10.15, 7.31, 10.66], "Al20": [2.85, 3.5, 1.95], "Al23": [1.78, 7.59, 5.47], "Al24": [1.26, 7.28, 8.7], "Al29": [2.94, 4.36, 8.96], "Al31": [1.97, 10.86, 5.26], "Al37": [1.96, 4.53, 4.57], "Al39": [4.4, 8.54, 5.02], "Al40": [9.05, 5.66, 8.21], "Al41": [1.71, 5.88, 0.92], "Al47": [9.3, 6.05, 2.54], "Al48": [10.04, 5.03, 5.38], "N49": [0.35, 3.58, 4.38], "N51": [9.81, 7.83, 2.66], "N55": [10.67, 5.81, 1.27], "N58": [0.97, 5.83, 5.52], "N60": [3.75, 4.21, 5.23], "N64": [1.49, 2.28, 1.97], "O66": [2.19, 1.83, 5.96], "O67": [2.27, 6.03, 9.37], "O73": [2.79, 9.26, 5.36], "O75": [10.42, 6.66, 8.89], "O77": [2.46, 5.02, 2.93], "O78": [5.61, 0.7, 2.69], "O79": [7.52, 7.53, 4.09], "O80": [5.99, 6.17, 5.65], "O82": [2.86, 8.91, 9.26], "O84": [9.0, 8.57, 10.01], "O85": [1.26, 3.45, 9.27], "O88": [0.4, 8.44, -0.04], "O90": [1.42, 10.44, 7.0], "O93": [9.06, 4.76, 3.73], "O94": [9.3, 10.38, 2.22], "O97": [3.09, 11.25, 3.73], "O101": [2.91, 4.5, 0.54], "O103": [4.63, 8.44, 6.81], "O104": [4.44, 5.55, 7.87], "O109": [0.76, 8.13, 4.12], "Cl113": [1.23, 4.85, 6.97]}}, {"charge": "0", "unpaired_electrons": 1, "carriers": "on or beside the defect", "formation_energy_in_hse06_ev": 1.53, "formation_energy_in_r2scan_ev": 1.19, "bonds_of_the_added_Cl": "Al at 2.35, Al at 2.40 Å", "atoms_with_most_spin": [{"atom": "N58", "spin": 0.8, "from_the_added_atom_angstrom": 2.6, "bonds": "Al at 1.89, Al at 1.89, Al at 1.93 Å"}], "other_minima": [{"uncorrected_energy_over_this_in_hse06_ev": 0.15, "unpaired_electrons": 1}], "unpaired_electrons_tried_in_either_method": [1], "starts": {"HSE06": 2, "r²SCAN": 15}, "largest_force_ev_per_angstrom": 0.031, "relaxed_positions_of_atoms_that_moved_over_0.15_angstrom": {"Al3": [10.72, 2.9, 3.05], "Al8": [0.9, 8.4, 2.26], "Al10": [4.73, 0.69, 4.27], "Al18": [10.19, 7.27, 10.55], "Al20": [2.81, 3.49, 1.95], "Al23": [1.81, 7.69, 5.36], "Al24": [1.26, 7.19, 8.58], "Al29": [2.72, 4.2, 8.93], "Al31": [2.0, 10.79, 5.23], "Al35": [1.69, 0.65, 2.84], "Al37": [1.94, 4.65, 4.6], "Al40": [9.04, 5.66, 8.15], "Al41": [1.7, 5.89, 0.87], "Al48": [10.08, 5.09, 5.34], "N49": [0.38, 3.59, 4.4], "N51": [9.9, 7.83, 2.72], "N55": [10.64, 5.82, 1.21], "N58": [0.82, 6.12, 4.99], "N60": [3.82, 4.21, 5.18], "N64": [1.47, 2.25, 1.97], "O66": [2.25, 1.76, 5.93], "O67": [2.26, 5.97, 9.31], "O75": [10.42, 6.61, 8.8], "O77": [2.5, 5.0, 2.92], "O82": [2.91, 8.92, 9.23], "O84": [9.01, 8.55, 9.98], "O85": [1.15, 3.32, 9.34], "O88": [0.42, 8.42, -0.18], "O90": [1.41, 10.39, 6.97], "O91": [1.85, 7.82, 7.11], "O93": [9.07, 4.79, 3.72], "O97": [3.12, 11.18, 3.68], "O99": [1.39, 10.03, 1.64], "O101": [2.81, 4.45, 0.51], "O109": [0.82, 8.51, 4.1], "O111": [9.24, 6.85, 5.73], "Cl113": [1.5, 4.62, 6.96]}}, {"charge": "−1", "unpaired_electrons": 0, "lowest_of_the_charges_tried_at_fermi_levels": "above 1.59 eV", "formation_energy_in_hse06_ev": 2.98, "formation_energy_in_r2scan_ev": 2.04, "correction_included_in_hse06_ev": -0.04, "bonds_of_the_added_Cl": "Al at 2.32, Al at 2.33, Al at 2.54, Al at 2.59, Al at 2.67 Å", "unpaired_electrons_tried_in_either_method": [0], "starts": {"HSE06": 1, "r²SCAN": 13}, "largest_force_ev_per_angstrom": 0.023, "relaxed_positions_of_atoms_that_moved_over_0.15_angstrom": {"Al3": [10.68, 3.02, 3.1], "Al8": [0.74, 8.48, 2.13], "Al10": [4.73, 0.79, 4.25], "Al23": [1.83, 7.73, 5.32], "Al24": [1.14, 6.3, 7.42], "Al29": [2.79, 4.17, 8.97], "Al31": [1.96, 10.83, 5.25], "Al37": [1.92, 4.75, 4.72], "Al39": [4.46, 8.57, 4.98], "Al48": [10.13, 5.15, 5.39], "N49": [0.39, 3.66, 4.44], "N51": [9.84, 7.77, 2.93], "N58": [0.87, 6.12, 5.47], "N60": [3.76, 4.25, 5.25], "O66": [2.27, 1.74, 5.97], "O67": [2.02, 5.87, 8.99], "O73": [2.9, 9.34, 5.4], "O76": [9.19, 2.06, 3.61], "O77": [2.47, 5.1, 3.04], "O79": [7.35, 7.63, 4.1], "O80": [6.03, 6.06, 5.56], "O85": [1.22, 3.33, 9.51], "O88": [0.2, 8.69, 0.28], "O90": [1.38, 10.37, 6.99], "O91": [1.94, 7.8, 7.09], "O93": [9.18, 4.76, 3.58], "O97": [3.13, 11.27, 3.71], "O101": [2.82, 4.66, 0.53], "O103": [4.7, 8.39, 6.77], "O104": [4.46, 5.6, 7.83], "O109": [0.86, 8.53, 4.08], "O111": [9.19, 6.8, 5.7], "Cl113": [1.4, 4.02, 7.1]}}]}